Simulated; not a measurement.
{"formula": "Hf4Zn3In", "space_group": "Pmmm", "property": "optical response and colour of a metal", "method": {"name": "r²SCAN", "program": "dft", "known_error": "In our tests on 21 metals, its reflectance near 633 nm missed the measured one by 4 percentage points in the median, but by 19 to 28 in copper, TiN and AuAl₂, and in an earlier test by 38 in VN."}, "notes": ["The spectrum is that of independent particles, without local fields or spin–orbit coupling. The free electrons' damping isn't calculated, but taken as 0.1 eV. The transitions between bands are smeared by 0.1 eV, and their lifetimes, which would smooth peaks and dips, are left out.", "A reflectance is a flat surface's at normal incidence, and the colour is that of its mirror reflection in daylight. They and ε are means over polarisations. The film is free-standing and has that mean ε, and the sunlight is AM1.5G. The sphere is far smaller than the wavelength, and a value for a range is a mean over photon energy.", "The lowest plasmon is taken as the first energy at which ε₁ rises through zero with an ε₂ under 2, or under 5 if that zero is sharp. The strongest peak of energy loss can lie far higher. Over 8 eV ε₁ often grazes zero, so the plasmon can be many eV wide, and another zero could have counted. Its energy hasn't been tested against measurement."], "caution": "The crystal's structure or ground state is in some doubt; see the notes after the results.", "structure": {"cell": {"a": 3.953, "b": 4.354, "c": 8.682}, "sites": [["Hf", "1a", 0, 0, 0], ["Hf", "1c", 0, 0, 0.5], ["Hf", "2r", 0, 0.5, 0.2402], ["Zn", "1f", 0.5, 0.5, 0], ["Zn", "2s", 0.5, 0, 0.2439], ["In", "1h", 0.5, 0.5, 0.5]], "relaxed_in": "r²SCAN", "starting_structure": "a calculated one from the Alexandria database"}, "values": {"unscreened_plasma_energy_of_free_electrons_eV": 3.73, "least_unscreened_plasma_energy_over_polarisations_eV": 3.18, "polarisation_of_plasmon_and_onset": "along b", "lowest_plasmon_eV": 14.69, "interband_onset_eV": null, "reflectance_percent": {"450 nm": 48, "550 nm": 49, "633 nm": 51, "650 nm": 52}, "permittivity_at_633_nm": {"ε1": -0.15, "ε2": 16}, "interband_ε2": {"0.5 eV": 54, "0.75 eV": 48, "1 eV": 39, "1.25 eV": 25, "1.5 eV": 20, "2 eV": 16, "3 eV": 13, "5 eV": 8.2}, "plasmonic_quality_−ε1/ε2_at_633_nm": 0.01, "colour_CIELAB": {"L*": 76, "a*": 1, "b*": 1, "C*": 2}, "sunlight_absorbed_by_an_opaque_piece_percent": 43, "daylight_through_a_10_nm_film_percent": 28, "width_of_hyperbolic_range_eV": 0.0, "absorption_of_a_small_sphere_in_water_um2_per_um3": {"400 to 700 nm": 17, "700 to 1350 nm": 6.0}, "mean_interband_ε2_from_800_to_2500_nm": 36}, "ground_state": {"method": "r²SCAN", "program": "dft", "energy_above_hull_meV_per_atom": 65, "magnetic_order": "none"}, "notes_on_the_results": {"notes": ["The free electrons' plasma energy is 3.73 eV (3.2 along a, 4.0 along b and 3.9 along c). The plasmon is given for light polarised along b, where the crystal conducts best. That polarisation's ε₁ first rises through zero at 2.06 eV, but with an ε₂ of 14 that is too damped to count as a plasmon. The lowest zero that is sharp, or has little loss, is the plasmon at 14.69 eV.", "For light polarised along b, the ε₂ of the transitions between bands is already over 1 at 0.3 eV, the lowest energy that is looked at, so no onset is given. A clear window, in which it stays under 1 just above the plasmon, is looked for only where the plasmon lies under 5 eV.", "At 633 nm, by axis, ε is 1.9 + 20i along a, −1.2 + 15i along b and −1.1 + 14i along c. Depending on the polarisation, it reflects 52% along a, 51% along b and 50% along c, a contrast of 3 points by the unrounded values.", "The absorption of a small sphere of it in water has no strong, clear peak between 0.5 and 5 eV, but rises to 58 μm² per μm³ by 5 eV. The sphere's plasmon needs ε₁ near −3.5 and a small ε₂.", "From 2.17 eV to 3.83 eV, ε₁ is negative for one polarisation and positive for another, and that is the widest of several such stretches. But to count as hyperbolic it has to be larger in size than ε₂ in both, and no such range is 0.05 eV wide. Within that stretch it comes nearest at 2.60 eV, where ε is −3.0 + 14i along a, 2.1 + 14i along b and 2.7 + 14i along c.", "The remaining notes are on the crystal's structure and ground state.", "The crystal's relaxation moved far from the starting structure."]}, "run_times": {"this_property": ["r²SCAN single point with independent-particle optics (8 atoms, 384 k-points, 192-point k-mesh for the optics, 143 bands, k·p interpolation between the k-points): 1.9 min on 4 vCPUs (Intel Xeon)."]}}